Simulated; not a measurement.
{"formula": "V5Mo", "space_group": "C2/m", "property": "orbital make-up of the electronic states", "method": {"name": "r²SCAN, with Löwdin's projections of the states", "program": "our DFT code", "known_error": "In our tests on 61 crystals, our DFT code and VASP agreed within 0.05 eV on a centre and 1 point on a share nine times in ten, but another choice of orbitals often changes a share by 10 to 60% of itself, and typically moves a centre by 0.1 eV, or by 0.3 for an early metal's d and 0.7 for a metal's p."}, "notes": ["Our DFT code projects the states on free atoms' orbitals, made orthogonal by Löwdin's method, and our own script averages over energy, so counts and shares are approximate.", "A shell's centre is the mean energy of the middle 80% of its filled states, over all its element's atoms, and its marks are the means around their 10% and 90% points. Its count includes its share of the bonds, so a formally empty shell has one too.", "Energies are from the Fermi level, and states are counted down to −17 eV. A shell may have gaps between its marks, so its centre is a mean and needn't be a level. Weight in a distant band can pull a mark far out, and the centre too.", "Densities of states are of both spins, and are converged to about 5%, except beside narrow peaks and in dips. Those at the Fermi level are averaged over about 0.1 eV, so beside a steep edge they take in its tail.", "The rest of the states lies in shells that aren't named, such as most elements' outer s, or in no orbital, as between the atoms. Most metals' empty p shells aren't projected on, so their neighbours' counts and shares take in part of that weight."], "caution": "The crystal's structure or ground state is in some doubt; see the notes after the results.", "values": {"filled_shells": {"V 3d": {"electrons_per_atom": 3.9, "centre_eV": -1.53, "lower_mark_eV": -3.2, "upper_mark_eV": -0.3}, "Mo 4d": {"electrons_per_atom": 5.5, "centre_eV": -2.27, "lower_mark_eV": -3.6, "upper_mark_eV": -0.8}}, "states_at_the_fermi_level_per_eV_per_atom": 1.11, "mean_states_per_eV_per_atom_in_ranges_from_the_fermi_level": {"−1.5 to 0 eV": 1.5, "−0.3 to 0 eV": 1.19, "0 to 0.3 eV": 1.15, "0 to 1.5 eV": 0.78}, "shares_at_the_fermi_level_percent": {"V 3d": 80, "Mo 4d": 7, "the rest": 13}, "states_at_the_fermi_level_per_eV_per_atom_of_its_element": {"V 3d": 1.07, "Mo 4d": 0.44}}, "structure": {"cell": {"a": 9.078, "b": 4.224, "c": 5.341, "beta": 126.08}, "sites": [["V", "2a", 0, 0, 0], ["V", "4i", 0.3316, 0, 0.6764], ["V", "4i", 0.3352, 0, 0.1754], ["Mo", "2c", 0, 0, 0.5]], "relaxed_in": "r²SCAN", "starting_structure": "a calculated one from the Alexandria database"}, "ground_state": {"method": "r²SCAN", "program": "our DFT code", "energy_above_hull_meV_per_atom": 3, "magnetic_order": "antiferromagnetic"}, "notes_on_the_results": {"notes": ["Within 1.5 eV of the Fermi level the density of states, per eV and atom and averaged over about 0.1 eV, is highest (1.76) at the lower end of that range. Within 1.5 eV of the Fermi level it is lowest (0.48) at +0.75 eV.", "The remaining notes are on the crystal's structure and ground state.", "DFT often gives a metal weak moments that the real one lacks, so this one's may not be real."]}, "run_times": {"this_property": ["Our DFT code, r²SCAN single point with density of states (6 atoms, 11×11×11 k-mesh, 20×20×20 k-mesh for the density of states, spin-polarised): 2.9 min on 16 vCPUs (AMD EPYC)."]}}